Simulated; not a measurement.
{"formula": "Y3Cu8Al3", "space_group": "Immm", "property": "optical response and colour of a metal", "method": {"name": "r²SCAN", "program": "dft", "known_error": "In our tests on 21 metals, its reflectance near 633 nm missed the measured one by 4 percentage points in the median, but by 19 to 28 in copper, TiN and AuAl₂, and in an earlier test by 38 in VN."}, "notes": ["The spectrum is that of independent particles, without local fields or spin–orbit coupling. The free electrons' damping isn't calculated, but taken as 0.1 eV. The transitions between bands are smeared by 0.1 eV, and their lifetimes, which would smooth peaks and dips, are left out.", "A reflectance is a flat surface's at normal incidence, and the colour is that of its mirror reflection in daylight. They and ε are means over polarisations. The film is free-standing and has that mean ε, and the sunlight is AM1.5G. The sphere is far smaller than the wavelength, and a value for a range is a mean over photon energy.", "r²SCAN puts the filled d bands of Cu too high, so any transitions from them begin too low, in a true metal by some tenths of an eV.", "The lowest plasmon is taken as the first energy at which ε₁ rises through zero with an ε₂ under 2, or under 5 if that zero is sharp. The strongest peak of energy loss can lie far higher. Over 8 eV ε₁ often grazes zero, so the plasmon can be many eV wide, and another zero could have counted. Its energy hasn't been tested against measurement."], "values": {"unscreened_plasma_energy_of_free_electrons_eV": 4.05, "least_unscreened_plasma_energy_over_polarisations_eV": 3.38, "polarisation_of_plasmon_and_onset": "along a", "lowest_plasmon_eV": 13.49, "interband_onset_eV": null, "reflectance_percent": {"450 nm": 53, "550 nm": 61, "633 nm": 68, "650 nm": 68}, "permittivity_at_633_nm": {"ε1": -12, "ε2": 15}, "interband_ε2": {"0.5 eV": 105, "0.75 eV": 69, "1 eV": 49, "1.25 eV": 38, "1.5 eV": 28, "2 eV": 14, "3 eV": 10, "5 eV": 6.9}, "plasmonic_quality_−ε1/ε2_at_633_nm": 0.83, "colour_CIELAB": {"L*": 82, "a*": 4, "b*": 8, "C*": 9}, "sunlight_absorbed_by_an_opaque_piece_percent": 32, "daylight_through_a_10_nm_film_percent": 33, "width_of_hyperbolic_range_eV": 0.0, "absorption_of_a_small_sphere_in_water_um2_per_um3": {"400 to 700 nm": 21, "700 to 1350 nm": 3.7}, "mean_interband_ε2_from_800_to_2500_nm": 54}, "structure": {"cell": {"a": 4.166, "b": 8.743, "c": 12.513}, "sites": [["Y", "2a", 0, 0, 0], ["Y", "4i", 0, 0, 0.2946], ["Cu", "8l", 0, 0.2844, 0.1288], ["Cu", "8l", 0, 0.3548, 0.3316], ["Al", "2d", 0.5, 0, 0.5], ["Al", "4h", 0, 0.2091, 0.5]], "relaxed_in": "r²SCAN", "starting_structure": "a calculated one from the Alexandria database"}, "ground_state": {"method": "r²SCAN", "program": "dft", "energy_above_hull_meV_per_atom": 61, "magnetic_order": "none"}, "notes_on_the_results": {"notes": ["The free electrons' plasma energy is 4.05 eV (4.8 along a, 3.4 along b and 3.8 along c). The plasmon is given for light polarised along a, where the crystal conducts best. With the transitions between bands, the lowest plasmon lies at 13.49 eV, where that polarisation's ε₁ rises through zero and ε₂, with the free electrons' part, is 0.65.", "For light polarised along a, the ε₂ of the transitions between bands is already over 1 at 0.3 eV, the lowest energy that is looked at, so no onset is given. A clear window, in which it stays under 1 just above the plasmon, is looked for only where the plasmon lies under 5 eV.", "At 633 nm, by axis, ε is −9.4 + 11i along a, −19 + 18i along b and −8.3 + 15i along c. Depending on the polarisation, it reflects 66% along a, 76% along b and 62% along c, a contrast of 13 points by the unrounded values.", "The absorption of a small sphere of it in water has no strong, clear peak between 0.5 and 5 eV, but rises to 74 μm² per μm³ by 5 eV. The sphere's plasmon needs ε₁ near −3.5 and a small ε₂."]}, "run_times": {"this_property": ["r²SCAN single point with independent-particle optics (14 atoms, 288 k-points, 144-point k-mesh for the optics, 183 bands, k·p interpolation between the k-points): 4.5 min on 4 vCPUs (Intel Xeon)."]}}